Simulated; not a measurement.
{"material": "amorphous SiO₂/largely crystalline HfO₂ with an oxide layer of 75% Tl and 25% Sc", "family": "dipole layers between amorphous silica and largely crystalline hafnia", "design": {"dopant": "Sc", "codopant": "Tl", "share": 75}, "added_cations_1e14_per_cm2": {"Sc": 1.81, "Tl": 5.44}, "method": "Learned potentials made this structure. NEP89 quenched the two films, and PET-MAD relaxed them, and then, with every mass set to 25 u, melted the middle of the stack at 5000 K, held it at 3200 K for 4.5 ps, cooled it to 1400 K in 9 ps and then to 100 K, and relaxed it. r²SCAN at 500 eV (PAW, Γ point, dipole correction) then relaxed it for up to 12 steps, towards 0.12 eV/Å. Atoms tagged 0 stayed where the potentials put them, and those tagged 2 moved as one body. The undoped stacks' and crystalline oxides' values were calculated beforehand in the DFT code, with the same PAW files. A threshold shift is the vacuum step of a blank, which is the same stack with a layer of HfO₂, less this stack's.", "check_against_measurements": "This method missed its check: for six elements, differences between mean shifts were 0.32 V off, where 0.25 was allowed and predicting no change gives 0.44. That supports a large change's direction, and not its size. The other quantities are unchecked. Measured with Sc alone, in other stacks: −0.05 V for a whole film of its oxide, with fixed charge taken out (Adachi et al., ECS Transactions 11(4), 157, 2007). No measured shift was compared for Tl.", "limits": "There is no silicon channel, gate metal or fixed charge, and the layer was put at the interface by hand. The potentials have no explicit long-range electrostatics. PET-MAD's energies favour large dipoles more than r²SCAN's do, so it probably exaggerates differences between layers. The slab's free faces can set its gap. The melt's height is fixed by an assumed volume for each oxide, which the added thickness mostly repeats.", "note": "This is one small glass. Its step scatters from glass to glass by 0.6 to 1.2 V, depending on the layer, so only the mean of many is a prediction. A state's shares are as the DFT code divides it among the atoms, and another division would give other shares.", "zero_of_the_shifts": "The blank only adds HfO₂ to HfO₂, which should shift nothing, yet its vacuum step lies 0.26 ± 0.05 V from that of the stack with no layer, for an unknown cause. So the zero of these shifts is unsure by about that much, and those from the blank were mostly more negative than the measured ones.", "threshold_shift_of_all_cells_V": {"mean": -1.043, "standard_error": 0.072, "cells": 125, "mean_from_the_stack_with_no_layer": -0.776}, "r2SCAN": {"vacuum_step_hafnia_less_silica_eV": 1.683, "slab_gap_eV": 1.633, "highest_filled_state_shares": {"O": 0.95, "Si": 0.0, "Hf": 0.05, "Tl": 0.01, "Sc": 0.0}, "lowest_empty_state_shares": {"O": 0.55, "Si": 0.45, "Hf": 0.0, "Tl": 0.01, "Sc": 0.0}, "threshold_shift_V": -3.291, "largest_force_left_eV_per_angstrom": 0.077, "dopants": {"Sc": {"effective_coordination_number": 5.39, "oxygen_bond_angstrom": 2.11, "share_of_its_oxygens_on_Si": 0.3, "share_of_its_oxygens_on_Hf": 0.9}, "Tl": {"effective_coordination_number": 3.06, "oxygen_bond_angstrom": 2.56, "share_of_its_oxygens_on_Si": 0.29, "share_of_its_oxygens_on_Hf": 0.88}}, "Si_O_Si_bridges": 44, "oxygens_on_one_Si": 7, "O_O_bonds": 0}, "structure_from_the_learned_potentials": {"cell_angstrom": [10.5, 10.5, 29.0], "elements": "O O O Si O Si O Si O O O Si Si O Si O Si O O Si O O O Si Si O O O Si Si O Si O Si O Si O Si O Si O O Si O Si O O O O Si O O O O O O O O O O Si O Si O Si O O O O O Si O Hf Hf O Hf O O O O O O Hf O Hf Hf O Hf O Hf O O O O O Hf Hf Hf O O Hf O Hf O O O O Hf Hf O O O Hf O O O Hf O O Hf O O O Hf O O O O O O Hf O Hf O O O Hf O O Hf O O Hf O O O Tl Tl O Sc Tl Tl Tl O O O Tl Sc", "tags": "11101001101000111110100100000011100101010110010010110101001111001000111022211212212212111122111211121212112121212212112221222121211121221212122111111111111111", "positions_angstrom": [[2.529, 5.978, 10.072], [5.786, 2.832, 10.724], [4.499, 0.557, 9.935], [3.048, 6.274, 8.569], [5.722, 5.584, 9.937], [3.704, 4.766, 6.103], [3.866, 1.414, 7.614], [5.4, 1.232, 11.169], [0.185, 8.488, 12.432], [5.513, 8.206, 5.489], [7.858, 3.523, 14.793], [8.765, 9.824, 6.421], [5.03, 0.634, 8.431], [2.208, 0.648, 5.665], [9.92, 9.451, 11.437], [6.652, 0.105, 11.204], [5.623, 7.045, 9.143], [8.616, 8.871, 10.706], [7.766, 2.302, 12.507], [8.962, 6.721, 6.613], [5.539, 3.411, 14.086], [8.94, 5.704, 7.892], [10.147, 10.12, 5.577], [2.269, 5.325, 11.548], [7.987, 1.631, 8.408], [7.657, 6.452, 5.642], [0.04, 3.918, 9.05], [5.44, 9.821, 7.539], [5.764, 9.775, 5.932], [8.961, 4.293, 8.689], [0.513, 9.712, 10.217], [7.049, 9.022, 11.152], [1.161, 1.648, 9.35], [3.611, 1.467, 6.013], [2.461, 5.691, 5.5], [7.51, 7.41, 13.82], [8.666, 0.412, 7.611], [8.888, 1.72, 11.517], [1.766, 6.825, 7.747], [0.866, 0.14, 9.023], [6.324, 6.992, 7.686], [7.979, 4.303, 9.968], [7.029, 3.517, 13.402], [6.371, 1.542, 8.481], [6.106, 6.777, 6.081], [9.504, 0.343, 12.133], [8.414, 3.063, 7.759], [5.112, 5.533, 5.677], [8.587, 1.49, 9.918], [1.471, 6.856, 6.138], [6.214, 8.237, 10.03], [0.838, 7.255, 14.633], [4.819, 0.511, 5.337], [3.509, 5.391, 12.543], [8.879, 8.308, 7.018], [6.858, 4.682, 12.246], [3.632, 4.993, 7.724], [3.628, 3.132, 5.691], [0.885, 5.957, 12.241], [10.187, 2.697, 11.431], [0.116, 7.043, 13.219], [6.9, 8.249, 12.547], [1.202, 9.896, 6.083], [1.726, 8.403, 5.604], [6.503, 4.335, 10.692], [1.096, 9.805, 7.688], [4.09, 7.516, 8.767], [7.354, 10.024, 5.605], [4.593, 1.114, 12.507], [1.931, 3.757, 11.015], [0.717, 3.06, 10.246], [10.402, 6.494, 5.871], [4.115, 9.366, 23.229], [9.372, 9.361, 23.241], [5.262, 0.613, 23.663], [1.276, 9.472, 19.037], [4.158, 7.237, 15.402], [0.336, 2.361, 21.845], [1.967, 5.934, 17.644], [5.588, 5.865, 21.844], [5.258, 4.116, 23.658], [3.844, 4.205, 19.052], [4.111, 5.862, 23.229], [8.118, 2.361, 21.658], [5.673, 0.3, 17.888], [1.453, 0.613, 22.127], [5.409, 2.2, 18.884], [2.269, 7.088, 16.037], [2.112, 8.765, 17.255], [6.2, 2.921, 16.154], [0.339, 9.363, 21.846], [8.113, 5.864, 21.658], [1.546, 0.819, 19.996], [6.755, 4.244, 20.036], [1.471, 3.911, 19.892], [1.448, 7.612, 22.123], [5.666, 5.159, 18.495], [3.569, 2.129, 19.582], [7.101, 7.577, 20.066], [2.822, 0.618, 23.602], [2.922, 0.26, 16.703], [0.015, 7.607, 23.656], [2.728, 5.932, 19.538], [5.258, 7.613, 23.66], [4.86, 4.409, 16.589], [6.947, 0.463, 19.854], [8.076, 0.613, 23.62], [5.986, 7.952, 16.249], [4.112, 2.362, 23.231], [3.831, 0.194, 18.836], [2.861, 5.859, 21.64], [7.245, 3.915, 17.626], [1.449, 4.111, 22.124], [2.867, 9.374, 21.641], [2.727, 2.231, 17.764], [5.593, 9.366, 21.85], [7.448, 2.5, 19.196], [7.582, 8.467, 15.056], [2.818, 4.114, 23.597], [9.37, 2.358, 23.241], [0.333, 5.86, 21.841], [9.849, 9.093, 18.934], [8.073, 7.614, 23.614], [6.703, 4.114, 22.14], [0.015, 4.11, 23.659], [2.65, 5.15, 15.252], [2.865, 2.361, 21.64], [9.338, 2.13, 19.026], [2.819, 7.615, 23.592], [0.656, 3.507, 16.976], [7.96, 9.192, 19.531], [7.003, 9.216, 17.723], [9.367, 5.859, 23.24], [0.963, 0.492, 17.56], [8.072, 4.112, 23.614], [8.122, 9.371, 21.659], [0.685, 2.36, 18.61], [0.019, 0.61, 23.661], [1.596, 7.623, 19.974], [6.707, 0.614, 22.144], [4.692, 9.491, 16.62], [5.592, 2.363, 21.85], [6.702, 7.614, 22.141], [7.261, 1.452, 17.214], [4.786, 1.472, 16.323], [8.994, 6.773, 13.42], [3.501, 9.403, 13.212], [8.899, 5.472, 16.362], [6.621, 6.507, 17.351], [2.689, 4.13, 16.971], [9.211, 5.9, 19.57], [3.033, 2.412, 13.671], [9.184, 10.298, 16.282], [6.397, 6.389, 14.404], [2.442, 0.28, 14.846], [4.415, 6.678, 18.996], [10.452, 2.567, 14.898], [4.463, 5.39, 14.391]]}, "structure_after_r2SCAN": {"cell_angstrom": [10.5, 10.5, 29.0], "elements": "O O O Si O Si O Si O O O Si Si O Si O Si O O Si O O O Si Si O O O Si Si O Si O Si O Si O Si O Si O O Si O Si O O O O Si O O O O O O O O O O Si O Si O Si O O O O O Si O Hf Hf O Hf O O O O O O Hf O Hf Hf O Hf O Hf O O O O O Hf Hf Hf O O Hf O Hf O O O O Hf Hf O O O Hf O O O Hf O O Hf O O O Hf O O O O O O Hf O Hf O O O Hf O O Hf O O Hf O O O Tl Tl O Sc Tl Tl Tl O O O Tl Sc", "tags": "11101001101000111110100100000011100101010110010010110101001111001000111022211212212212111122111211121212112121212212112221222121211121221212122111111111111111", "positions_angstrom": [[2.536, 5.967, 10.052], [5.78, 2.81, 10.688], [4.501, 0.533, 9.925], [3.048, 6.274, 8.569], [5.709, 5.566, 9.906], [3.704, 4.766, 6.103], [3.866, 1.414, 7.614], [5.432, 1.202, 11.154], [0.193, 8.39, 12.34], [5.513, 8.206, 5.489], [7.925, 3.487, 14.698], [8.765, 9.824, 6.421], [5.03, 0.634, 8.431], [2.208, 0.648, 5.665], [9.96, 9.401, 11.383], [6.695, 0.086, 11.125], [5.621, 7.034, 9.148], [8.675, 8.898, 10.553], [7.791, 2.265, 12.421], [8.962, 6.721, 6.613], [5.591, 3.312, 13.973], [8.94, 5.704, 7.892], [10.147, 10.12, 5.577], [2.336, 5.262, 11.518], [7.987, 1.631, 8.408], [7.657, 6.452, 5.642], [0.04, 3.918, 9.05], [5.44, 9.821, 7.539], [5.764, 9.775, 5.932], [8.961, 4.293, 8.689], [0.611, 9.72, 10.23], [7.123, 9.013, 11.076], [1.198, 1.659, 9.301], [3.611, 1.467, 6.013], [2.461, 5.691, 5.5], [7.603, 7.323, 13.718], [8.666, 0.412, 7.611], [8.943, 1.678, 11.49], [1.766, 6.825, 7.747], [0.948, 0.138, 9.035], [6.324, 6.992, 7.686], [7.961, 4.302, 9.936], [7.078, 3.479, 13.334], [6.371, 1.542, 8.481], [6.106, 6.777, 6.081], [9.53, 0.285, 12.092], [8.414, 3.063, 7.759], [5.112, 5.533, 5.677], [8.628, 1.482, 9.889], [1.471, 6.856, 6.138], [6.241, 8.235, 9.983], [0.903, 7.197, 14.539], [4.819, 0.511, 5.337], [3.61, 5.311, 12.451], [8.879, 8.308, 7.018], [6.893, 4.657, 12.196], [3.632, 4.993, 7.724], [3.628, 3.132, 5.691], [0.943, 5.863, 12.187], [10.244, 2.652, 11.404], [0.166, 6.952, 13.147], [7.048, 8.215, 12.451], [1.202, 9.896, 6.083], [1.726, 8.403, 5.604], [6.488, 4.313, 10.67], [1.096, 9.805, 7.688], [4.09, 7.516, 8.767], [7.354, 10.024, 5.605], [4.651, 1.04, 12.492], [2.007, 3.712, 10.935], [0.754, 3.05, 10.218], [10.402, 6.494, 5.871], [4.258, 9.228, 23.064], [9.515, 9.223, 23.076], [5.405, 0.475, 23.498], [1.418, 9.338, 18.904], [4.232, 7.103, 15.328], [0.479, 2.223, 21.68], [2.065, 5.797, 17.515], [5.731, 5.727, 21.679], [5.401, 3.978, 23.494], [3.991, 4.086, 18.915], [4.254, 5.724, 23.064], [8.261, 2.223, 21.494], [5.79, 0.162, 17.721], [1.596, 0.475, 21.962], [5.534, 2.07, 18.687], [2.347, 6.965, 15.938], [2.247, 8.637, 17.122], [6.272, 2.792, 16.036], [0.482, 9.225, 21.681], [8.256, 5.727, 21.493], [1.666, 0.694, 19.841], [6.895, 4.112, 19.878], [1.617, 3.756, 19.718], [1.591, 7.474, 21.958], [5.804, 5.049, 18.361], [3.698, 2.022, 19.427], [7.27, 7.423, 19.882], [2.965, 0.48, 23.437], [3.038, 0.146, 16.565], [0.158, 7.469, 23.492], [2.864, 5.808, 19.392], [5.401, 7.475, 23.495], [4.943, 4.312, 16.436], [7.062, 0.327, 19.69], [8.219, 0.475, 23.455], [6.097, 7.828, 16.127], [4.256, 2.224, 23.066], [3.936, 0.072, 18.658], [3.004, 5.722, 21.475], [7.344, 3.773, 17.482], [1.592, 3.973, 21.959], [3.01, 9.236, 21.477], [2.833, 2.114, 17.62], [5.736, 9.228, 21.685], [7.565, 2.353, 19.059], [7.703, 8.367, 14.949], [2.962, 3.976, 23.433], [9.513, 2.221, 23.076], [0.476, 5.722, 21.676], [9.979, 8.955, 18.772], [8.216, 7.476, 23.45], [6.846, 3.976, 21.976], [0.158, 3.972, 23.494], [2.709, 5.027, 15.118], [3.009, 2.223, 21.476], [9.434, 1.919, 18.807], [2.962, 7.477, 23.427], [0.748, 3.354, 16.836], [8.092, 9.062, 19.381], [7.102, 9.063, 17.583], [9.51, 5.721, 23.075], [1.093, 0.358, 17.416], [8.215, 3.974, 23.45], [8.265, 9.233, 21.494], [0.792, 2.212, 18.492], [0.162, 0.472, 23.497], [1.729, 7.488, 19.811], [6.851, 0.476, 21.979], [4.808, 9.386, 16.425], [5.735, 2.225, 21.686], [6.846, 7.476, 21.976], [7.355, 1.306, 17.018], [4.848, 1.358, 16.16], [9.058, 6.639, 13.307], [3.64, 9.263, 13.175], [9.039, 5.323, 16.259], [6.748, 6.361, 17.18], [2.774, 4.001, 16.841], [9.334, 5.771, 19.424], [3.008, 2.285, 13.592], [9.333, 10.064, 16.214], [6.454, 6.333, 14.26], [2.514, 0.142, 14.698], [4.533, 6.568, 18.822], [10.455, 2.299, 14.903], [4.544, 5.275, 14.35]]}, "run_times": ["melt and quench of 2 cells with the learned potential PET-MAD, 64 runs (158 atoms): 2,250 to 5,019 s each on 4 vCPUs (AMD EPYC, Intel Xeon).", "r²SCAN relaxation, 125 runs (158 atoms): 89 to 966 s each on 16 vCPUs (AMD EPYC, Intel Xeon).", "HSE06 single point, 4 runs (158 atoms): 521 to 695 s each on 16 vCPUs (AMD EPYC, Intel Xeon)."]}